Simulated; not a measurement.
{"formula": "CsReO4", "space_group": "I4_1/amd", "property": "dielectric response", "method": {"name": "r²SCAN perturbation theory, at 0 K", "program": "dft", "known_error": "In our tests against measurements, in r²SCAN, electronic permittivities under 5, in transition metals' compounds, were typically 10% off (4 crystals)."}, "notes": ["The indices and the reflectance, at normal incidence, hold well below the gap and above the vibrations, and the polarisability is by Clausius and Mossotti's relation. A single permittivity is a mean over directions, and the single index and the reflectance follow from the mean electronic permittivity. The principal indices are listed lowest first, and the birefringence is their spread.", "Tensors have x along a and y in the plane of a and b, and a Born tensor is that of the atom at its site's listed position, with a row for each direction of the field.", "The listed frequencies are harmonic, at Γ and transverse, with each degenerate set given once, and a negative one is imaginary. Stability away from Γ wasn't calculated.", "The values leave out spin–orbit coupling.", "The remaining notes are on the crystal's structure and ground state.", "A real form can lie above another if it is made at high pressure or temperature. DFT can also misrank two forms, as r²SCAN puts rutile above anatase, and hcp Co above bcc.", "The gap in r²SCAN is typically 20 to 30% too narrow, by our tests."], "caution": "The crystal's structure or ground state is in some doubt; see the notes after the results.", "values": {"static_permittivity": null, "electronic_permittivity": 2.52, "ionic_permittivity": null, "refractive_index": 1.59, "principal_refractive_indices": [1.585, 1.591, 1.591], "birefringence": 0.006, "reflectance_below_the_gap": 0.052, "electronic_polarisability_Å3_per_formula_unit": 10.4, "static_permittivity_tensor": null, "electronic_permittivity_tensor": [[2.53, 0, 0], [0, 2.53, 0], [0, 0, 2.51]], "born_charges_e": [{"site": "Cs", "mean": 1.45, "tensor": [[1.4, 0, 0], [0, 1.4, 0], [0, 0, 1.55]]}, {"site": "Re", "mean": 3.01, "tensor": [[3.02, 0, 0], [0, 3.02, 0], [0, 0, 2.98]]}, {"site": "O", "mean": -1.11, "tensor": [[-0.54, 0, 0], [0, -1.67, -0.84], [0, -0.79, -1.13]]}], "infrared_active_frequencies_cm-1": [31, 56, 77, 324, 325, 931, 933], "permittivity_that_each_adds": null, "other_optical_frequencies_cm-1": [-49, -40, 35, 47, 67, 82, 88, 331, 338, 339, 342, 342, 346, 916, 951, 1005, 1005], "highest_polar_longitudinal_frequency_cm-1": 972}, "structure": {"origin_choice": 2, "cell": {"a": 5.912, "c": 14.749}, "sites": [["Cs", "4a", 0, 0.75, 0.125], ["Re", "4b", 0, 0.25, 0.375], ["O", "16h", 0, 0.0101, 0.3079]], "relaxed_in": "r²SCAN", "starting_structure": "a calculated one from the Materials Project"}, "ground_state": {"method": "r²SCAN", "program": "dft", "energy_above_hull_meV_per_atom": 10, "magnetic_order": "none"}, "notes_on_the_results": {"notes": ["The static permittivity is too unsure to count as a result. A vibration at Γ is imaginary, at 49i cm⁻¹, so in r²SCAN the crystal would distort, unless zero-point motion or heat holds it. The ions' response holds only at a minimum. Moving the atoms along the vibration at 49i cm⁻¹ would lower the space group to I4_1/a. As calculated, the static permittivity would be 6.17 in the plane of a and b and 4.53 along c, with a mean of 5.62.", "The lowest optical vibration's kinetic energy is 100% O, and the highest one's 100% O.", "The structure's symmetry forbids piezoelectricity.", "The remaining notes are on the crystal's structure and ground state.", "The crystal lies 10 meV per atom above another structure of this formula, one from the Materials Project in space group Pnma."]}, "run_times": {"this_property": ["r²SCAN DFPT Γ-point phonons, permittivity and Born charges with their ground state (12 atoms, 32 k-points, further k-points of its own for the field's response): 56 s on 4 vCPUs (Intel Xeon 6975P-C)."]}}